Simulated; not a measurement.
{"formula": "SnO2", "space_group": "P4_2/mnm", "property": "the optical frequencies, with the atoms that move in each", "method": {"name": "lattice dynamics at Γ, starting from the crystal as relaxed in BEEF-vdW", "program": "VASP 6.6.1", "run_in": "BEEF-vdW", "as_run": ["VASP calculated the vibrations at Γ from displacements in BEEF-vdW, for the relaxed crystal."], "in_general": "The harmonic frequencies at the zone centre of the primitive cell are calculated in the ground state's own method and magnetic order, for a metal or an insulator. They leave out the longitudinal shift, anharmonicity and the rest of the zone, so they can't show that a crystal is stable. Against 15 or more crystals' measurements, r²SCAN's and HSE06's highest frequency was typically 2 or 3% off, more if soft. Our DFT code gives the force constants, or VASP the forces on displaced atoms, from which our own scripts take them. The scripts impose the crystal's symmetry and the acoustic sum rule, and find the modes."}, "notes": ["VASP calculated the vibrations at Γ from displacements in BEEF-vdW, for the relaxed crystal."], "structure": {"cell": {"a": 4.838, "c": 3.246}, "sites": [["Sn", "2a", 0, 0, 0], ["O", "4f", 0.3065, 0.3065, 0]], "relaxed_in": "BEEF-vdW", "starting_structure": "a measured one from the Crystallography Open Database"}, "values": {"lowest_optical_vibration_at_Γ_in_cm⁻¹": 111, "highest_vibration_at_Γ_without_the_longitudinal_shift_in_cm⁻¹": 703}, "notes_on_the_results": {"notes": ["Optical vibrations at Γ in cm⁻¹, each with the element that has the largest share of its kinetic energy: 111 (100% O), 141 (93% Sn), 222 (×2, 79% O), 260 (×2, 92% Sn), 347 (100% O), 424 (79% O), 435 (×2, 100% O), 523 (93% O), 544 (×2, 92% O), 581 (100% O), 703 (100% O). In a polar crystal these are the transverse frequencies.", "Each element's frequency in cm⁻¹, if one of its atoms moved in every primitive cell, all in step, with the other atoms held, as a root mean square over sites and directions: Sn 211 and O 445. That leaves out the forces between an atom and its own copies, the nearest 3.2 Å away, so an atom that moved alone could be far faster. The root mean square of all the frequencies at Γ, with the three acoustic ones as zero, is 383 cm⁻¹."]}, "run_times": {"this_calculation": ["VASP, BEEF-vdW forces in one displaced cell for Γ phonons, 5 runs (6 atoms, 504 k-points): 83 s to 2.7 min each on 16 vCPUs (AMD EPYC), summing to 11 min."]}}